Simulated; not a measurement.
{"formula": "NaMgCrF6", "space_group": "P-31c", "property": "refractive index and optical absorption", "method": {"name": "r²SCAN+U by independent particles, moved to HSE06's gap, without excitons, local fields, phonons or spin–orbit coupling", "program": "dft", "known_error": "We have no test on magnets, and in our tests on 54 other crystals with direct gaps over 1.2 eV, it missed the refractive index measured below the gap by 3% on average."}, "notes": ["In a magnet one shift for all transitions is crude, and those within an ion's own shell, which colour many such crystals, are missing.", "The onsets share the error of HSE06's gap. In our tests on 44 magnetic insulators of 3d metals, HSE06 missed the measured gap, mostly an edge of absorption, by 0.7 eV on average, and was usually too wide.", "Coordinates of k are in the reciprocal axes of the conventional cell.", "The remaining notes are on the crystal's structure and ground state.", "In our tests on five chlorides and bromides, the gap in r²SCAN with a U was up to 1.5 eV too narrow. We have tested no fluoride, whose gap may be several eV too narrow.", "r²SCAN+U can choose the wrong magnetic order, or give one to a crystal that really has none."], "caution": "The crystal's structure or ground state is in some doubt; see the notes after the results.", "structure": {"cell": {"a": 5.167, "c": 9.629}, "sites": [["Na", "2b", 0, 0, 0], ["Mg", "2c", "1/3", "2/3", 0.25], ["Cr", "2d", "2/3", "1/3", 0.25], ["F", "12i", 0.0106, 0.3668, 0.6422]], "relaxed_in": "r²SCAN+U (U = 1 eV on Cr)", "starting_structure": "a calculated one from the Alexandria database"}, "values": {"refractive_index_at_long_wavelengths": 1.43, "electronic_permittivity": 2.04, "refractive_index_at_589_nm": 1.44, "refractive_index_at_589_nm_by_polarisation": {"across c": 1.44, "along c": 1.42}, "birefringence_at_long_wavelengths": 0.027, "birefringence_at_589_nm": 0.028, "abbe_number": 77, "onset_of_direct_absorption_at_1_per_μm_eV": 6.12, "onset_above_band_gap_eV": 0.07, "onset_of_direct_absorption_at_10_per_μm_eV": 8.46, "direct_absorption_at_589_nm_per_μm": 0, "efficiency_of_an_ideal_solar_cell_0.5_μm_thick_by_direct_absorption_percent": 0.0}, "ground_state": {"method": "r²SCAN+U", "program": "dft", "energy_above_hull_meV_per_atom": 7, "magnetic_order": "ferromagnetic", "kind_of_order_is_decided_in_this_method": false}, "notes_on_the_results": {"notes": ["Every transition is moved up by 1.78 eV, which makes the least direct gap 6.05 eV, as in HSE06. That is also its band gap.", "The transition across r²SCAN+U's least direct gap, at a point near k = (0.5, 0, 0.27), is forbidden or nearly so: its Kane energy 2|p|²/m is under 0.01 eV. The first transition at that point whose mean Kane energy is 1 eV or more lies 2.79 eV higher.", "The polarisations' onsets lie close together: their spread, from where one reaches 1 per μm to where all do, is 0.01 eV.", "Up to 13 eV, the mean ε₂, smoothed by 0.1 eV, has peaks of 1.8 at 9.1 eV, 2.8 at 10.0 eV and 1.7 at 11.3 eV.", "The remaining notes are on the crystal's structure and ground state.", "The magnetic order is undecided, since the lowest states are too close to rank with confidence."]}, "run_times": {"this_property": ["HSE06 single point with band energies (18 atoms, 32 k-points, bands at 4 k-points, spin-polarised): 87 s on 16 vCPUs (Intel Xeon).", "r²SCAN+U single point with independent-particle optics (18 atoms, 196 k-points, 139 bands, k·p interpolation between the k-points, spin-polarised): 31 s on 16 vCPUs (Intel Xeon).", "r²SCAN+U single point with independent-particle optics (18 atoms, 196 k-points, 1 k-point for the optics, 40 empty bands, spin-polarised): 23 s on 16 vCPUs (Intel Xeon).", "Together these used 38 vCPU-minutes."]}}